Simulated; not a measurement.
{"formula": "Cs2SrMnBr6", "space_group": "P-3m1", "property": "Bader charges", "method": {"name": "r²SCAN+U+rVV10 (U = 1.7 eV on Mn), with Bader's analysis of the density", "program": "our DFT code", "known_error": "In our tests on over 100 crystals, our DFT code's and VASP's mean charges of an element differed by 0.01 e in the median, and by about 0.3 e at most, in perchlorates, where our DFT code's match a calculation with all the electrons."}, "notes": ["A Bader charge is not an oxidation state: in a salt it's usually smaller, and in an alloy it also counts how the atoms share the space.", "Our own script averages the atoms' charges, and gives any maximum of the density on a bond between two like atoms of a non-metal or metalloid to those atoms.", "The remaining notes are on the crystal's structure and ground state.", "In our tests on five chlorides and bromides, the gap in r²SCAN with a U was up to 1.5 eV too narrow.", "r²SCAN+U+rVV10 can choose the wrong magnetic order, or give one to a crystal that really has none."], "values": {"mean_charges_e": {"Cs": 0.87, "Sr": 1.55, "Mn": 1.33, "Br": -0.77}, "mean_basin_volumes_Å3": {"Cs": 41.0, "Sr": 18.8, "Mn": 12.3, "Br": 40.8}}, "structure": {"cell": {"a": 7.696, "c": 7.119}, "sites": [["Cs", "2d", "1/3", "2/3", 0.2945], ["Sr", "1a", 0, 0, 0], ["Mn", "1b", 0, 0, 0.5], ["Br", "6i", 0.1668, 0.8332, 0.7202]], "relaxed_in": "r²SCAN+U+rVV10 (U = 1.7 eV on Mn)", "starting_structure": "a calculated one from the Alexandria database"}, "ground_state": {"method": "r²SCAN+U+rVV10", "program": "our DFT code", "energy_above_hull_meV_per_atom": 45, "magnetic_order": "antiferromagnetic"}, "notes_on_the_results": {"notes": ["The remaining notes are on the crystal's structure and ground state.", "The spins lie 7.1 Å or more apart and hardly couple, so they would be paramagnetic at all but the lowest temperatures."]}, "run_times": {"this_property": ["Our DFT code, r²SCAN+U+rVV10 single point with Bader charges (20 atoms, 72 k-points, spin-polarised): 45 s on 16 vCPUs (Intel Xeon)."]}}